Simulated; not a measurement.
{"formula": "La2Mg3Sn4", "space_group": "Cmce", "property": "plasma frequency and Fermi velocity", "method": {"name": "r²SCAN", "program": "The DFT code and BoltzTraP2 26.3.1", "known_error": "In our tests on 28 metals, its plasma frequencies missed the measured ones by 13% in the median and were mostly too high, most of all in the magnets Fe and FeSn, at 1.7 and 2.6 times the measured."}, "notes": ["BoltzTraP2 interpolated the bands from 3665 irreducible k-points. The sums over the Fermi surface are at 300 K, without spin–orbit coupling. The plasma frequency is Drude's, unscreened. All electrons are taken to have one mean free path λ, which isn't calculated. Correlations that make electrons heavier are left out."], "structure": {"cell": {"a": 6.489, "b": 16.924, "c": 8.721}, "sites": [["La", "8f", 0, 0.1147, 0.4171], ["Mg", "4a", 0, 0, 0], ["Mg", "8e", 0.25, 0.286, 0.25], ["Sn", "8e", 0.25, 0.4542, 0.25], ["Sn", "8f", 0, 0.1858, 0.0501]], "relaxed_in": "r²SCAN", "starting_structure": "a calculated one from the Alexandria database"}, "values": {"plasma_frequency_eV": 3.4, "rms_fermi_velocity_1e5_m_per_s": 5.14, "resistivity_times_mean_free_path_1e-16_ohm_m2": 24.4, "lowest_plasma_frequency_eV": 2.25, "highest_plasma_frequency_eV": 4.52, "resistivity_times_mean_free_path_along_best_axis_1e-16_ohm_m2": 15.1, "resistivity_times_mean_free_path_along_worst_axis_1e-16_ohm_m2": 46.2}, "ground_state": {"method": "r²SCAN", "program": "dft", "energy_above_hull_meV_per_atom": 33, "magnetic_order": "none"}, "notes_on_the_results": {"notes": ["The plasma frequency is 4.52 eV along a, 3.03 along c and 2.25 along b, with a root mean square of 3.40. On their own k-mesh, these sums have 0.44 states per eV and atom at the Fermi level.", "The resistivity times λ is 15.1 × 10⁻¹⁶ Ω m² along a, 28.3 along c and 46.2 along b, with a harmonic mean of 24.4."]}, "run_times": {"this_property": ["r²SCAN single point with band energies, 13 runs (18 atoms, 96 k-points): from 17 s (bands at 37 k-points) to 2.9 min (bands at 1,384 k-points) on 16 vCPUs (AMD EPYC), summing to 17 min.", "BoltzTraP2, band interpolation and Boltzmann transport, 5 runs (18 atoms): from 3 s (7 bands, 37 irreducible k-points) to 13 s (10 bands, 1,384 irreducible k-points) on 4 vCPUs (AMD EPYC), summing to 28 s.", "BoltzTraP2, band interpolation and Boltzmann transport (18 atoms, 10 bands, 3,665 irreducible k-points): 45 s on 32 vCPUs (Intel Xeon).", "Together these used 4.9 vCPU-hours."]}}